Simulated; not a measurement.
{"formula": "SiSe2", "space_group": "P2_1/c", "property": "point defect", "of": {"defect": "As on Si's site", "site": ["Si", "4e", 0.3649, 0.1951, 0.3578]}, "method": {"name": "r²SCAN+rVV10 supercell at one k-point, searched from several starting structures in PBEsol, corrected for its size, and set against HSE06's band edges", "program": "VASP 6.6.1, with our DFT code for the band edges and the permittivity, and pydefect 0.10.1 for the correction", "known_error": "Twenty donors' levels were 0.15 eV from measured ones on average, but the seven deeper than 0.1 eV were 0.4 off and the worst 1.4; formation energies were 0.5 eV off for Schottky and Frenkel pairs, nearly all in halides, and a like calculation of neutral oxygen vacancies was 0.8 eV off."}, "notes": ["The remaining notes are on the crystal's structure and ground state.", "The gap in r²SCAN+rVV10 is typically 20 to 30% too narrow, by our tests."], "caution": "Some of these results are doubtful; see the notes after them.", "values": {"host_band_gap_eV": 3.24, "stable_charges": [1, 0, -1], "transition_levels": [{"charges": "+1/0", "above_valence_band_eV": 1.11, "below_conduction_band_eV": 2.13}, {"charges": "0/-1", "above_valence_band_eV": 1.62, "below_conduction_band_eV": 1.62}], "formation_energy_with_fermi_level_at_valence_band_top_eV": {"+1": -0.21, "0": 0.9, "-1": 2.52}, "formation_energy_with_fermi_level_in_mid_gap_eV": 0.9, "growth_for_these_energies": {"favours_the_defect": "most", "chemical_potentials_from_elements_at_0_K_eV": {"As": -0.34, "Si": -1.5}, "in_equilibrium_with": ["elemental Se", "solid As₂Se₃ from the Materials Project"]}, "unpaired_electrons": {"+1": 0, "0": 1, "-1": 0}, "capture_of_a_carrier": {"charge_before": -1, "captures": "hole", "zero_phonon_line_eV": 1.62, "relaxation_energy_eV": 0.39, "mean_phonon_energy_meV": 28, "huang_rhys_factor": null, "classical_barrier_to_nonradiative_capture_eV": 0.96, "emission_peak_if_radiative_eV": 1.23, "emission_width_at_300_K_eV": 0.35}}, "structure": {"cell": {"a": 6.302, "b": 16.984, "c": 6.173, "beta": 100.23}, "sites": [["Si", "4e", 0.1231, 0.0644, 0.1221], ["Si", "4e", 0.3649, 0.1951, 0.3578], ["Se", "4e", 0.0084, 0.0488, 0.7524], ["Se", "4e", -0.0024, 0.6809, 0.2584], ["Se", "4e", 0.4929, 0.1918, 0.7288], ["Se", "4e", 0.4856, 0.0778, 0.2434]], "relaxed_in": "r²SCAN+rVV10", "starting_structure": "a calculated one from the Materials Cloud three-dimensional crystals database, as copied in the data set Massive Atomic Diversity"}, "ground_state": {"method": "r²SCAN+rVV10", "program": "our DFT code", "energy_above_hull_meV_per_atom": 0, "magnetic_order": "none"}, "notes_on_the_results": {"notes": ["Charges from +1 to −1 were calculated, in a supercell of 72 atoms whose images lie 9.6 Å apart. There, at one mean-value k-point, away from Γ, VASP relaxed ten defect structures with PBEsol, and then, with r²SCAN+rVV10, the best at each charge that the defect held. A relaxation stops, often at its first step in the second functional, once it is predicted to gain under 4 meV more in the first or 8 meV in the second, and that gain is counted. One that runs out of steps may have up to 50 meV left. The size correction (after Kumagai and Oba) uses a static permittivity of 5.0 to 7.2 by axis. Of two sites it is on the one that is lowest at a charge of +1, by 0.01 eV in PBEsol. Its other charges were started only there, and on another site its levels may differ.", "Aligned by the mean electrostatic potential, HSE06's valence-band top lies 0.34 eV below r²SCAN+rVV10's, and its conduction-band bottom 0.26 eV above r²SCAN+rVV10's, whose gap is 2.64 eV with the supercell's settings. Unless it is said below, a deep level stays put while those edges move, so its depth changes by that edge's shift.", "At a charge of +1, it has 4 Se at 2.36 Å, where Si had 4 Se at 2.29 Å. At a charge of 0, with one unpaired electron and 84% of the atoms' spin on three Se and one As, it has 4 Se at 2.40 to 2.52 Å, where Si had 4 Se at 2.29 Å, and lies 0.3 Å off the site. At a charge of −1, it has 4 Se at 2.43 to 2.65 Å, where Si had 4 Se at 2.29 Å, and lies 0.6 Å off the site.", "At a charge of −1 the defect can capture a hole from the valence-band top, which frees 1.62 eV. The atoms then move, by 8.4 amu^½ Å in mass-weighted distance, and give 0.39 eV to phonons, so the emission peaks at 1.23 eV. Of that relaxation, 0.04 eV is the correction for the cell's size, mostly for the ions' polarisation beyond it. The motion and its forces are only those within the cell. By the forces that set off that motion, the phonons' mean energy is 28 meV, and so the Huang–Rhys factor is 14. That makes the band 0.24 eV wide at half its height in the cold, and 0.35 eV at 300 K. The two states' parabolas cross 0.96 eV up, which is the classical barrier to capture without light. Any error in HSE06's gap passes into these energies. Stiff modes rule the phonons' mean energy, and far softer ones the atoms' motion, so that Huang–Rhys factor can't be trusted. In our tests in GaN, this method's emission peaks were 0.15 to 0.9 eV too low.", "With the Fermi level less than 0.21 eV above the valence-band top, or less than 0.72 eV below the conduction-band bottom, its energy is below zero, so it would form until it had pushed the Fermi level back.", "Only the nearest neighbours are listed, so longer bonds may be left out. HSE06 often makes so wide a gap too narrow, by a few tenths of an eV or, in the widest, by over 2 eV, so levels may lie further from one edge or both than is given, and one just inside the true gap may be missed. The edges' error also passes into the formation energies of charged states, and of those with a shallow or localised carrier."]}, "run_times": {"this_property": ["Our DFT code, r²SCAN single point, 2 runs (24 atoms): 21 s (16 k-points) and 58 s (64 k-points) on 4 vCPUs (Intel Xeon 6975P-C).", "Our DFT code, r²SCAN single point with band energies, 4 runs (24 atoms): from 17 s (30 k-points, bands at 4 k-points) to 80 s (16 k-points, bands at 30 k-points) on 4 vCPUs, summing to 3.1 min.", "Our DFT code, HSE06 single point with band energies (24 atoms, 16 k-points, bands at 2 k-points): 3.0 min on 32 vCPUs (AMD EPYC).", "Our DFT code, r²SCAN DFPT Γ-point phonons, permittivity and Born charges with their ground state (24 atoms, 30 k-points, further k-points of its own for the field's response): 8 s on one H100 GPU.", "pydefect, finite-size charge corrections, 10 runs: 1 to 3 s each on 4 vCPUs (AMD EPYC), summing to 20 s.", "Its runs, timed or not, include those on the perfect crystal, and any on an element, but not those behind its hull of competing phases."]}}